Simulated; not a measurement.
{"formula": "ZrAu3", "space_group": "Pmmn", "property": "electric field gradients and quadrupole couplings", "method": {"name": "r²SCAN", "program": "dft", "known_error": "These runs use's own PAW data, which differ from the ground state's."}, "notes": ["The gradients are for atoms at rest. Vzz is the tensor's principal value of largest size. A coupling is the size of eQVzz/h, for the isotope's tabulated quadrupole moment Q (Stone, IAEA, INDC(NDS)-0833, 2021). A site's number counts its element's sites in the structure's order.", "Spin–orbit coupling is left out, which can move the gradients at and beside Au. In our tests it moved some heavy elements' by next to nothing, and Bi's in Bi₂Se₃ by over half."], "caution": "Some of these results are doubtful; see the notes after them.", "structure": {"origin_choice": 2, "cell": {"a": 4.841, "b": 6.13, "c": 4.923}, "sites": [["Zr", "2a", 0.25, 0.25, 0.1612], ["Au", "2b", 0.25, 0.75, 0.1601], ["Au", "4e", 0.25, 0.5032, 0.6647]], "relaxed_in": "r²SCAN", "starting_structure": "a calculated one from the Materials Project"}, "values": {"sites": {"Zr": {"Vzz_1e21_V_per_m2": 1.19, "asymmetry": 0.15, "isotope": "91Zr", "quadrupole_coupling_size_MHz": 5.08, "highest_NQR_line_MHz": 1.52}, "Au1": {"Vzz_1e21_V_per_m2": 10.1, "asymmetry": 0.6, "Vzz_axis": "along a", "isotope": "197Au", "quadrupole_coupling_size_MHz": 134, "highest_NQR_line_MHz": 70.9}, "Au2": {"Vzz_1e21_V_per_m2": 6.12, "asymmetry": 0.2, "Vzz_axis": "towards a neighbouring Au", "isotope": "197Au", "quadrupole_coupling_size_MHz": 81.0, "highest_NQR_line_MHz": 40.7}}}, "ground_state": {"method": "r²SCAN", "program": "dft", "energy_above_hull_meV_per_atom": 0, "magnetic_order": "none"}, "notes_on_the_results": {"notes": ["By Löwdin's projections in the DFT code, Au1's d orbitals hold 9.63 electrons, and dxy + dx²−y² − (dxz + dyz)/2 − dz² is +0.02, with z along the axis of Vzz; Au2's d orbitals hold 9.62 electrons, and dxy + dx²−y² − (dxz + dyz)/2 − dz² is −0.03, with z along the axis of Vzz. These counts move charge from anions to cations, so they compare only between sites with like neighbours, and to about 0.03 electron. A positive imbalance makes Vzz more positive, but uneven p orbitals, which aren't counted, often outweigh it.", "The gradient at Au1 and Au2 is less sure than the known error says. Those of linear gold(I) were 11 to 38% too small, and those of square-planar gold(III) up to 1.9 mm/s off, most of all where the measured one is near zero.", "At Zr, a coarser mesh of k-points may change the gradient by up to a quarter, or by 0.04 × 10²¹ V/m² where it is small."]}, "run_times": {"this_property": ["r²SCAN single point with electric field gradients (8 atoms, 2,592 k-points): 88 s on 4 vCPUs (Intel Xeon).", "r²SCAN single point with electric field gradients on a coarser k-mesh as a check (8 atoms, 1,296 k-points): 44 s on 4 vCPUs (Intel Xeon).", "r²SCAN single point (8 atoms, 588 k-points): 26 s on 4 vCPUs (AMD EPYC).", "Together these used 11 vCPU-minutes."]}}